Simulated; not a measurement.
{"formula": "CuAlSe2", "space_group": "R3m", "property": "lattice thermal conductivity", "of": {"temperature_K": 600}, "method": {"name": "the phonons' Boltzmann equation with three-phonon, four-phonon and isotope scattering but none by electrons, and wave-like tunnelling between branches, on forces from r²SCAN", "program": "The DFT code, phono3py 4.13 and FourPhonon 1.3, with our own scripts for the force constants", "known_error": "In our tests near 300 K, some in PBEsol, crystals that were too anharmonic for this method or had imaginary modes came out at 0.3 to 4 times the measured value."}, "notes": ["The crystal is taken as perfectly ordered, and any mixing of its elements on one kind of site, as in a solid solution, would usually lower the conductivity, and greatly if their masses differ widely.", "In r²SCAN the crystal has no gap, or one of under 0.1 eV. Heat that electrons carry, which is most of a good metal's, is left out, and so is their scattering of phonons. In our test, InAs, InSb and black phosphorus, whose calculated gaps are under 0.1 eV, came within 13% of their measured conductivities. Cu, TiC and θ-TaN came within 15% of the lattice's part in published calculations that have that scattering, but W was 4 times as high. Al was about 2 to 3.5 times as high as published even without it. TiN, HfN, TaC and NbC, which were checked for their high values, were 4 to 9 times as high as published lattice parts.", "An element's sites are numbered in the order in which the structure lists them.", "The supercells' electrons are smeared by 0.2 eV, which weakens any anomaly that comes from the Fermi surface.", "Wavevectors q are in the reciprocal axes of the conventional cell.", "The remaining notes are on the crystal's structure and ground state.", "r²SCAN puts Cu's and Ag's filled d levels too high, so such a compound's gap is typically 0.6 to 1.1 eV too narrow, and can close."], "caution": "Some of these results are doubtful; see the notes after them.", "structure": {"cell": {"a": 3.974, "c": 19.153}, "sites": [["Cu", "3a", 0, 0, 0], ["Al", "3a", 0, 0, 0.4798], ["Se", "3a", 0, 0, 0.3599], ["Se", "3a", 0, 0, 0.8664]], "relaxed_in": "r²SCAN", "starting_structure": "a calculated one from the Alexandria database"}, "values": {"conductivity_W_per_m_K": null}, "ground_state": {"method": "r²SCAN", "program": "dft", "energy_above_hull_meV_per_atom": 99, "magnetic_order": "none"}, "notes_on_the_results": {"notes": ["The conductivity isn't settled, since at 600 K the calculated widths of its phonons are on average 23.5% of their frequencies, counting none as over 100%, and we trust this perturbation theory only up to 8%. Without four-phonon scattering, whose calculated rates are unsure once they are so high, the mean width would be 9.0%. The fitted force constants give no imaginary phonon.", "The solution itself came to 1.30 W/(m K), as a mean over directions. That and the figures below may be far off, and count as no values. In our tests, crystals that were too anharmonic mostly came out at 0.4 to 0.9 times their measured conductivities, but CuI at 4 times. The force constants were fitted to the forces in 150 randomly displaced supercells, without the long-range forces of Born charges, which need a gap.", "By direction, the solution came to 1.54 W/(m K) in the plane of a and b, and 0.82 along c.", "The heat capacity is 1.86 MJ/(m³ K). In displacements as large as classical thermal motion's, the cubic forces are 30% of the harmonic ones. The strongest bonds set that figure, which says little of a loosely held atom. Over all the modes, most of which carry little heat, the phonons' widths are on average 23.5% of their frequencies, and would be 9.0% without four-phonon scattering. Four-phonon collisions make 51% of the scattering of those that carry the heat.", "Half of the heat is carried by phonons below 29 cm⁻¹, and nine tenths below 126, in a spectrum that reaches 443 and whose widest gap runs from 314 to 400. Half is carried by free paths of over 12 nm, in modes that hold 0.43% of the heat capacity. Half is carried by phonons that are faster than 2.1 km/s, and half by those that live longer than 8.1 ps. These medians follow whichever modes still carry the heat, so more scattering can raise them.", "By frequency, in steps of 50 cm⁻¹ from zero, the shares of the heat are 58, 17, 17, 2, 1 and 3%, with 2% above 300. By branch, counted from the lowest at each wavevector, the first 6 carry 31, 28, 3, 21, 7 and 3%, and the other 6 together 7%.", "These are the 8 modes with the largest shares of the heat on this mesh of 3,249 wavevectors, each with its number of equivalent wavevectors, its frequency, speed and lifetime, and their joint share: branch 2 at q = (1/19, 0, 0), ×6, 13 cm⁻¹, 2.5 km/s, 170 ps, 13.8%; branch 1 at q = (1/19, 0, 0), ×6, 11 cm⁻¹, 2.1 km/s, 100 ps, 6.0%; branch 1 at q = (0, 0, 1/3), ×2, 12 cm⁻¹, 2.0 km/s, 180 ps, 4.3%; branch 2 at q = (0, 0, 1/3), ×2, 12 cm⁻¹, 2.0 km/s, 180 ps, 4.3%; branch 1 at q = (1/19, 0, 1/3), ×6, 20 cm⁻¹, 2.4 km/s, 51 ps, 3.8%; branch 1 at q = (0, 1/19, 1/3), ×6, 14 cm⁻¹, 1.8 km/s, 80 ps, 3.4%; branch 2 at q = (1/19, 1/19, 0), ×6, 24 cm⁻¹, 2.5 km/s, 28 ps, 1.8%; branch 1 at q = (1/19, 1/19, 1/3), ×12, 24 cm⁻¹, 2.3 km/s, 16 ps, 1.6%. The modes nearest Γ also stand for the longer waves that the mesh misses, so their shares, and those of the lowest frequencies, depend on the mesh. The four-phonon rates are sampled at random, so the lifetime and share of a mode that is scattered mostly that way can be far off.", "It would be 127% higher without four-phonon scattering, the same with one isotope of each element, and the same by relaxation times. The rise without four-phonon scattering is more than those collisions' share suggests, partly since it rests on modes with little other scattering, which are sampled coarsely. Tunnelling between modes gives 14% of it, or 0.18 W/(m K), which is left out of the shares of the heat above. Our own correction for the longest sound waves, which phono3py's mesh samples poorly, gives 13% of the conductivity. In grains of 100 nm, whose walls scatter every phonon, it is 0.91 W/(m K), or 70% as much. That includes 0.17 W/(m K) of tunnelling, which was calculated again with the walls' scattering added to the modes' widths. Of the heat in those grains, tunnelling aside, half is carried below 81 cm⁻¹ and nine tenths below 182, and the lowest three branches carry 43%. With tunnelling, the conductivity within such a grain is 1.14 W/(m K) along a, 1.14 along b and 0.44 along c. Tunnelling isn't calculated again for the mean values without four-phonon scattering and with one isotope of each element, but is held at 0.18 W/(m K).", "By the fitted force constants, the lowest optical mode at Γ is 53 cm⁻¹, moving the atoms mostly perpendicular to c, with 63% of its kinetic energy on Se (42% on Se2 and 21% on Se1), 22% on Cu and 15% on Al; and the lowest mode of the waves that double the cell, at q = (0, 0, 3/2), is 37 cm⁻¹, moving the atoms mostly perpendicular to c, with 53% of its kinetic energy on Se (50% on Se1) and 46% on Cu. Under 40 cm⁻¹ the fit can be off by tens of cm⁻¹, and can hide a weak instability. A mode can be low because its atoms are heavy, so these shares needn't show which atom is held most loosely.", "At 600 K its phonons are strongly damped. Heat then also shifts their frequencies, which is left out, and can change the value by a third or more.", "A separate calculation of its harmonic spectrum, by frozen waves, found no imaginary mode at its own wavevectors.", "The remaining notes are on the crystal's structure and ground state.", "The crystal lies 99 meV per atom above another structure of this formula, a measured one (COD 1542202) in space group I-42d."]}, "run_times": {"this_property": ["Drawing of randomly displaced supercells: 1 s on 4 vCPUs (AMD EPYC).", "r²SCAN single point, 144 runs: from 7 s (16 atoms, 63 k-points) to 63 s (32 atoms, 75 k-points) on 16 vCPUs, summing to 45 min.", "r²SCAN single point, 10 runs (16 atoms): from 20 s (36 k-points) to 30 s (49 k-points) on 4 vCPUs (AMD EPYC), summing to 4.6 min.", "phono3py and FourPhonon, phonon Boltzmann transport with three-phonon scattering and randomly sampled four-phonon processes, after a fit of force constants to given forces (4 atoms, 3,249 three-phonon q-points): 2.1 min on 16 vCPUs (AMD EPYC).", "Together these used 13 vCPU-hours."]}}